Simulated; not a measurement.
{"formula": "MgAgAu4", "space_group": "C2/m", "property": "orbital make-up of the electronic states", "method": {"name": "r²SCAN, with Löwdin's projections of the states", "program": "our DFT code", "known_error": "In our tests on 61 crystals, our DFT code and VASP agreed within 0.05 eV on a centre and 1 point on a share nine times in ten, but another choice of orbitals often changes a share by 10 to 60% of itself, and typically moves a centre by 0.1 eV, or by 0.3 for an early metal's d and 0.7 for a metal's p."}, "notes": ["Our DFT code projects the states on free atoms' orbitals, made orthogonal by Löwdin's method, and our own script averages over energy, so counts and shares are approximate.", "A shell's centre is the mean energy of the middle 80% of its filled states, over all its element's atoms, and its marks are the means around their 10% and 90% points. Its count includes its share of the bonds, so a formally empty shell has one too.", "Energies are from the Fermi level, and states are counted down to −12 eV. A shell may have gaps between its marks, so its centre is a mean and needn't be a level. Weight in a distant band can pull a mark far out, and the centre too.", "Densities of states are of both spins, and are converged to about 5%, except beside narrow peaks and in dips. Those at the Fermi level are averaged over about 0.1 eV, so beside a steep edge they take in its tail.", "These states are calculated without spin–orbit coupling, which would split Au 5d."], "caution": "Some of these results are doubtful; see the notes after them.", "structure": {"cell": {"a": 5.008, "b": 8.787, "c": 5.016, "beta": 108.99}, "sites": [["Mg", "2a", 0, 0, 0], ["Ag", "2d", 0, 0.5, 0.5], ["Au", "4g", 0, 0.3342, 0], ["Au", "4h", 0, 0.1631, 0.5]], "relaxed_in": "r²SCAN", "starting_structure": "a calculated one from the Alexandria database"}, "values": {"filled_shells": {"Ag 4d": {"electrons_per_atom": 9.9, "centre_eV": -4.86, "lower_mark_eV": -6.4, "upper_mark_eV": -3.2}, "Au 5d": {"electrons_per_atom": 9.8, "centre_eV": -4.55, "lower_mark_eV": -6.4, "upper_mark_eV": -2.8}}, "states_at_the_fermi_level_per_eV_per_atom": 0.26, "mean_states_per_eV_per_atom_in_ranges_from_the_fermi_level": {"−1.5 to 0 eV": 0.27, "−0.3 to 0 eV": 0.26, "0 to 0.3 eV": 0.26, "0 to 1.5 eV": 0.27}, "shares_at_the_fermi_level_percent": {"Au 5d": 18, "Ag 4d": 3, "the rest": 79}, "states_at_the_fermi_level_per_eV_per_atom_of_its_element": {"Ag 4d": 0.045, "Au 5d": 0.071}}, "ground_state": {"method": "r²SCAN", "program": "our DFT code", "energy_above_hull_meV_per_atom": 35, "magnetic_order": "none"}, "notes_on_the_results": {"notes": ["Within 1.5 eV of the Fermi level the density of states, per eV and atom and averaged over about 0.1 eV, is highest (0.30) at −0.90 eV. Within 1.5 eV of the Fermi level it is lowest (0.25) at −0.40 eV.", "The rest of the states lies in shells that aren't named, such as most elements' outer s, or in no orbital, as between the atoms. At the Fermi level it is so large that the named shells are a poor description. Most metals' empty p shells aren't projected on, so their neighbours' counts and shares take in part of that weight."]}, "run_times": {"this_property": ["Our DFT code, r²SCAN single point with density of states (6 atoms, 648 k-points, 3,584-point k-mesh for the density of states): 30 s on 16 vCPUs (AMD EPYC)."]}}